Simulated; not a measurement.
{"series": "Responses to fields and strains: Fluorite oxides with 2 Er on cation sites and 1 anion vacancy, in a cell of 32 formula units, as a (001) film at 0% strain", "what_changes": "the host", "about": "These values are gathered from the members' own records, and the series may have further members that aren't given here. A pair of members is compared in the methods that have both. The methods disagree on it if two put it in opposite orders, each by more than any stated margin, and it's otherwise too close to tell if one is within that margin. Signs are counted likewise. A percentage is null where the mean size is within the margin. Agreement between methods doesn't show that they're right.", "quantities": [{"quantity": "the polar phase's static permittivity normal to the film", "methods_and_checks": ["DFT, for one domain at 0 K, from structures that the learned potential PET-MAD proposed. Each functional has its own relaxations. Against measurements, the static permittivity of stress-free cells in r²SCAN+rVV10 had errors of −31 to +145% (8 values) in HfO2 and its alloys and −11 to +27% (6 values) in ZrO2 and its alloys."], "members": [{"member": "Hf0.5Zr0.5O2", "r²SCAN+rVV10": 24.5, "r²SCAN": 25.2, "PBEsol": 25.3, "LDA": 24.0}, {"member": "HfO2", "r²SCAN+rVV10": 21.9, "r²SCAN": 22.6, "PBEsol": 22.8, "LDA": 21.6}, {"member": "ZrO2", "r²SCAN+rVV10": 28.0, "r²SCAN": 28.7, "PBEsol": 28.7, "LDA": 27.4}], "agreement": {"margin": 0.3, "all methods": {"on_each_member's_sign": {"agree": 3, "disagree": 0}, "on_each_pair's_order": {"agree": 3, "disagree": 0}}, "r²SCAN against r²SCAN+rVV10": {"on_each_member's_sign": {"agree": 3, "disagree": 0}, "on_each_pair's_order": {"agree": 3, "disagree": 0}, "mean_difference": 0.7, "mean_absolute_difference_as_percent_of_the_mean_size": 2.8, "mean_absolute_difference_in_changes_between_members_as_percent_of_their_mean_size": 0.0}, "PBEsol against r²SCAN+rVV10": {"on_each_member's_sign": {"agree": 3, "disagree": 0}, "on_each_pair's_order": {"agree": 3, "disagree": 0}, "mean_difference": 0.8, "mean_absolute_difference_as_percent_of_the_mean_size": 3.2, "mean_absolute_difference_in_changes_between_members_as_percent_of_their_mean_size": 3.3}, "LDA against r²SCAN+rVV10": {"on_each_member's_sign": {"agree": 3, "disagree": 0}, "on_each_pair's_order": {"agree": 3, "disagree": 0}, "mean_difference": -0.467, "mean_absolute_difference_as_percent_of_the_mean_size": 1.9, "mean_absolute_difference_in_changes_between_members_as_percent_of_their_mean_size": 4.9}}}, {"quantity": "the polar phase's e33, in C/m²", "methods_and_checks": ["DFT, for one domain at 0 K, from structures that the learned potential PET-MAD proposed. Each functional has its own relaxations. Signs are for an axis along the polarisation, as counted from the fluorite structure. This quantity wasn't checked against measurements in HfO2 or ZrO2."], "members": [{"member": "Hf0.5Zr0.5O2", "r²SCAN+rVV10": -1.4, "r²SCAN": -1.23, "PBEsol": -1.3, "LDA": -1.49}, {"member": "HfO2", "r²SCAN+rVV10": -1.33, "r²SCAN": -1.2, "PBEsol": -1.24, "LDA": -1.38}, {"member": "ZrO2", "r²SCAN+rVV10": -1.49, "r²SCAN": -1.28, "PBEsol": -1.37, "LDA": -1.61}], "agreement": {"margin": 0.015, "all methods": {"on_each_member's_sign": {"agree": 3, "disagree": 0}, "on_each_pair's_order": {"agree": 3, "disagree": 0}}, "r²SCAN against r²SCAN+rVV10": {"on_each_member's_sign": {"agree": 3, "disagree": 0}, "on_each_pair's_order": {"agree": 3, "disagree": 0}, "mean_difference": 0.17, "mean_absolute_difference_as_percent_of_the_mean_size": 12.1, "mean_absolute_difference_in_changes_between_members_as_percent_of_their_mean_size": 50.0}, "PBEsol against r²SCAN+rVV10": {"on_each_member's_sign": {"agree": 3, "disagree": 0}, "on_each_pair's_order": {"agree": 3, "disagree": 0}, "mean_difference": 0.103, "mean_absolute_difference_as_percent_of_the_mean_size": 7.3, "mean_absolute_difference_in_changes_between_members_as_percent_of_their_mean_size": 18.7}, "LDA against r²SCAN+rVV10": {"on_each_member's_sign": {"agree": 3, "disagree": 0}, "on_each_pair's_order": {"agree": 3, "disagree": 0}, "mean_difference": -0.0867, "mean_absolute_difference_as_percent_of_the_mean_size": 6.2, "mean_absolute_difference_in_changes_between_members_as_percent_of_their_mean_size": 43.8}}}, {"quantity": "the polar phase's d33 with its plane clamped, in pm/V", "methods_and_checks": ["DFT, for one domain at 0 K, from structures that the learned potential PET-MAD proposed. Each functional has its own relaxations. Signs are for an axis along the polarisation, as counted from the fluorite structure. This quantity wasn't checked against measurements in HfO2 or ZrO2."], "members": [{"member": "Hf0.5Zr0.5O2", "r²SCAN+rVV10": -3.71, "r²SCAN": -3.24, "PBEsol": -3.58, "LDA": -3.95}, {"member": "HfO2", "r²SCAN+rVV10": -3.38, "r²SCAN": -3.03, "PBEsol": -3.3, "LDA": -3.54}, {"member": "ZrO2", "r²SCAN+rVV10": -4.04, "r²SCAN": -3.44, "PBEsol": -3.83, "LDA": -4.32}], "agreement": {"margin": 0.05, "all methods": {"on_each_member's_sign": {"agree": 3, "disagree": 0}, "on_each_pair's_order": {"agree": 3, "disagree": 0}}, "r²SCAN against r²SCAN+rVV10": {"on_each_member's_sign": {"agree": 3, "disagree": 0}, "on_each_pair's_order": {"agree": 3, "disagree": 0}, "mean_difference": 0.473, "mean_absolute_difference_as_percent_of_the_mean_size": 12.8, "mean_absolute_difference_in_changes_between_members_as_percent_of_their_mean_size": 37.9}, "PBEsol against r²SCAN+rVV10": {"on_each_member's_sign": {"agree": 3, "disagree": 0}, "on_each_pair's_order": {"agree": 3, "disagree": 0}, "mean_difference": 0.14, "mean_absolute_difference_as_percent_of_the_mean_size": 3.8, "mean_absolute_difference_in_changes_between_members_as_percent_of_their_mean_size": 19.7}, "LDA against r²SCAN+rVV10": {"on_each_member's_sign": {"agree": 3, "disagree": 0}, "on_each_pair's_order": {"agree": 3, "disagree": 0}, "mean_difference": -0.227, "mean_absolute_difference_as_percent_of_the_mean_size": 6.1, "mean_absolute_difference_in_changes_between_members_as_percent_of_their_mean_size": 18.2}}}, {"quantity": "the tetragonal phase's static permittivity normal to the film, with its fourfold axis in the film's plane", "methods_and_checks": ["DFT, for one domain at 0 K, from structures that the learned potential PET-MAD proposed. Each functional has its own relaxations. Against measurements, the static permittivity of stress-free cells in r²SCAN+rVV10 had errors of −31 to +145% (8 values) in HfO2 and its alloys and −11 to +27% (6 values) in ZrO2 and its alloys."], "members": [{"member": "Hf0.5Zr0.5O2", "note": "In every method the tetragonal cell has distorted with the cell's own period, and only 42 to 57% of the Hf and Zr that could have eight bonds keep them. That can halve its permittivity. The tetragonal phase's ions don't respond linearly to fields of ±1 MV/cm in r²SCAN+rVV10, so its linear values may hold only for much smaller ones.", "r²SCAN+rVV10": 43.8, "r²SCAN": 63.7, "PBEsol": 42.1, "LDA": 39.8}, {"member": "HfO2", "note": "In every method the tetragonal cell has distorted with the cell's own period, and only 19 to 50% of the Hf and Zr that could have eight bonds keep them. That can halve its permittivity. The tetragonal phase's ions don't respond linearly to fields of ±1 MV/cm in r²SCAN+rVV10, so its linear values may hold only for much smaller ones.", "r²SCAN+rVV10": 42.6, "r²SCAN": 33.7, "PBEsol": 44.3, "LDA": 37.2}, {"member": "ZrO2", "r²SCAN+rVV10": 59.2, "r²SCAN": 69.7, "PBEsol": 64.2, "LDA": 50.3}], "agreement": {"margin": 0.5, "all methods": {"on_each_member's_sign": {"agree": 3, "disagree": 0}, "on_each_pair's_order": {"agree": 2, "disagree": 1}}, "r²SCAN against r²SCAN+rVV10": {"on_each_member's_sign": {"agree": 3, "disagree": 0}, "on_each_pair's_order": {"agree": 3, "disagree": 0}, "mean_difference": 7.17, "mean_absolute_difference_as_percent_of_the_mean_size": 27.0, "mean_absolute_difference_in_changes_between_members_as_percent_of_their_mean_size": 173.5}, "PBEsol against r²SCAN+rVV10": {"on_each_member's_sign": {"agree": 3, "disagree": 0}, "on_each_pair's_order": {"agree": 2, "disagree": 1}, "mean_difference": 1.67, "mean_absolute_difference_as_percent_of_the_mean_size": 5.8, "mean_absolute_difference_in_changes_between_members_as_percent_of_their_mean_size": 40.4}, "LDA against r²SCAN+rVV10": {"on_each_member's_sign": {"agree": 3, "disagree": 0}, "on_each_pair's_order": {"agree": 3, "disagree": 0}, "mean_difference": -6.1, "mean_absolute_difference_as_percent_of_the_mean_size": 12.6, "mean_absolute_difference_in_changes_between_members_as_percent_of_their_mean_size": 29.5}}}, {"quantity": "the monoclinic phase's static permittivity normal to the film, with its long axis (when stress-free) along the film's normal and its twofold axis in the film's plane", "methods_and_checks": ["DFT, for one domain at 0 K, from structures that the learned potential PET-MAD proposed. Each functional has its own relaxations. Against measurements, the static permittivity of stress-free cells in r²SCAN+rVV10 had errors of −31 to +145% (8 values) in HfO2 and its alloys and −11 to +27% (6 values) in ZrO2 and its alloys."], "members": [{"member": "Hf0.5Zr0.5O2", "r²SCAN+rVV10": 15.5, "r²SCAN": 15.9, "PBEsol": 16.2, "LDA": 15.3}, {"member": "HfO2", "r²SCAN+rVV10": 14.6, "r²SCAN": 15.0, "PBEsol": 15.3, "LDA": 14.5}, {"member": "ZrO2", "r²SCAN+rVV10": 16.4, "r²SCAN": 16.8, "PBEsol": 17.0, "LDA": 16.0}], "agreement": {"margin": 0.2, "all methods": {"on_each_member's_sign": {"agree": 3, "disagree": 0}, "on_each_pair's_order": {"agree": 3, "disagree": 0}}, "r²SCAN against r²SCAN+rVV10": {"on_each_member's_sign": {"agree": 3, "disagree": 0}, "on_each_pair's_order": {"agree": 3, "disagree": 0}, "mean_difference": 0.4, "mean_absolute_difference_as_percent_of_the_mean_size": 2.6, "mean_absolute_difference_in_changes_between_members_as_percent_of_their_mean_size": 0.0}, "PBEsol against r²SCAN+rVV10": {"on_each_member's_sign": {"agree": 3, "disagree": 0}, "on_each_pair's_order": {"agree": 3, "disagree": 0}, "mean_difference": 0.667, "mean_absolute_difference_as_percent_of_the_mean_size": 4.3, "mean_absolute_difference_in_changes_between_members_as_percent_of_their_mean_size": 5.6}, "LDA against r²SCAN+rVV10": {"on_each_member's_sign": {"agree": 3, "disagree": 0}, "on_each_pair's_order": {"agree": 3, "disagree": 0}, "mean_difference": -0.233, "mean_absolute_difference_as_percent_of_the_mean_size": 1.5, "mean_absolute_difference_in_changes_between_members_as_percent_of_their_mean_size": 16.7}}}]}